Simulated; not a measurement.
{"material": "amorphous SiO₂/largely crystalline HfO₂ with an oxide layer of 50% Al and 50% Sn", "family": "dipole layers between amorphous silica and largely crystalline hafnia", "design": {"dopant": "Al", "codopant": "Sn", "share": 50}, "added_cations_1e14_per_cm2": {"Al": 3.63, "Sn": 3.63}, "method": "Learned potentials made this structure. NEP89 quenched the two films, and PET-MAD relaxed them, and then, with every mass set to 25 u, melted the middle of the stack at 5000 K, held it at 3200 K for 4.5 ps, cooled it to 1400 K in 9 ps and then to 100 K, and relaxed it. r²SCAN at 500 eV (PAW, Γ point, dipole correction) then relaxed it for up to 12 steps, towards 0.12 eV/Å. Atoms tagged 0 stayed where the potentials put them, and those tagged 2 moved as one body. The undoped stacks' and crystalline oxides' values were calculated beforehand in the DFT code, with the same PAW files. A threshold shift is the vacuum step of a blank, which is the same stack with a layer of HfO₂, less this stack's.", "check_against_measurements": "This method missed its check: for six elements, differences between mean shifts were 0.32 V off, where 0.25 was allowed and predicting no change gives 0.44. That supports a large change's direction, and not its size. The other quantities are unchecked. Measured with Al alone, in other stacks: +40 mV for each 10¹⁴/cm² (Suarez-Segovia et al., IEEE Electron Device Letters), and +0.12 V for 0.56 nm of its oxide (Zheng et al., IEEE Transactions on Electron Devices, 2022). No measured shift was compared for Sn.", "limits": "There is no silicon channel, gate metal or fixed charge, and the layer was put at the interface by hand. The potentials have no explicit long-range electrostatics. PET-MAD's energies favour large dipoles more than r²SCAN's do, so it probably exaggerates differences between layers. The slab's free faces can set its gap. The melt's height is fixed by an assumed volume for each oxide, which the added thickness mostly repeats.", "note": "This is one small glass. Its step scatters from glass to glass by 0.6 to 1.2 V, depending on the layer, so only the mean of many is a prediction. A state's shares are as the DFT code divides it among the atoms, and another division would give other shares.", "zero_of_the_shifts": "The blank only adds HfO₂ to HfO₂, which should shift nothing, yet its vacuum step lies 0.26 ± 0.05 V from that of the stack with no layer, for an unknown cause. So the zero of these shifts is unsure by about that much, and those from the blank were mostly more negative than the measured ones.", "threshold_shift_of_all_cells_V": {"mean": 0.034, "standard_error": 0.079, "cells": 118, "mean_from_the_stack_with_no_layer": 0.298}, "r2SCAN": {"vacuum_step_hafnia_less_silica_eV": -1.11, "slab_gap_eV": 2.865, "highest_filled_state_shares": {"Si": 0.0, "O": 0.95, "Hf": 0.05, "Sn": 0.0, "Al": 0.0}, "lowest_empty_state_shares": {"Si": 0.04, "O": 0.59, "Hf": 0.03, "Sn": 0.35, "Al": 0.0}, "threshold_shift_V": -0.982, "largest_force_left_eV_per_angstrom": 0.071, "dopants": {"Al": {"effective_coordination_number": 3.96, "oxygen_bond_angstrom": 1.771, "share_of_its_oxygens_on_Si": 0.56, "share_of_its_oxygens_on_Hf": 0.44}, "Sn": {"effective_coordination_number": 4.87, "oxygen_bond_angstrom": 2.025, "share_of_its_oxygens_on_Si": 0.56, "share_of_its_oxygens_on_Hf": 0.5}}, "Si_O_Si_bridges": 40, "oxygens_on_one_Si": 17, "O_O_bonds": 0}, "structure_from_the_learned_potentials": {"cell_angstrom": [10.5, 10.5, 29.0], "elements": "Si O Si Si Si O O O O Si O O Si O O O O O Si O O Si O O Si Si O Si O Si O O O O Si O O Si O Si O O O Si Si O Si Si Si O Si O O O Si O O O O O O O O Si O O O O O Si O O O Hf Hf Hf Hf Hf Hf O Hf O Hf O O O O O Hf Hf O O O O Hf O O O Hf O O O O O Hf O O O O Hf Hf Hf Hf O O O O O O O O Hf O Hf O O O Hf O O O O Hf O O O O Hf O Hf O O Hf O Sn O O O O O O Al O O O Al O Al Sn O Sn O Al Sn O O", "tags": "1111011000111011111000110010011000100100011110010011110001100100001101111212212111112121222112222111121212112122121122111121122111221122222212221111111111111111111111", "positions_angstrom": [[9.05, 8.21, 12.129], [8.935, 9.766, 11.877], [6.146, 7.48, 11.785], [2.142, 7.021, 9.54], [8.864, 7.868, 6.464], [10.223, 1.499, 12.238], [1.171, 5.706, 9.658], [5.533, 2.681, 6.802], [7.373, 4.471, 6.162], [2.384, 2.802, 9.017], [2.823, 10.009, 12.623], [9.442, 4.22, 10.365], [5.066, 4.539, 12.017], [10.433, 10.126, 8.693], [3.798, 9.65, 10.01], [8.828, 1.157, 9.969], [9.174, 7.589, 10.61], [3.317, 1.763, 9.822], [7.961, 7.37, 9.516], [9.747, 3.645, 5.513], [7.304, 3.575, 8.606], [9.928, 2.061, 5.893], [6.104, 5.84, 12.347], [10.054, 7.801, 13.289], [4.35, 5.27, 8.922], [6.373, 3.944, 7.312], [2.199, 7.676, 10.987], [0.784, 9.171, 7.681], [3.167, 4.187, 8.803], [10.451, 4.87, 13.431], [0.816, 4.833, 12.08], [6.188, 0.344, 5.783], [8.029, 0.079, 7.628], [1.421, 7.861, 8.366], [0.544, 4.505, 10.517], [2.064, 2.247, 7.554], [4.922, 0.519, 8.136], [6.012, 1.598, 12.063], [10.311, 8.581, 6.544], [8.949, 4.845, 6.295], [3.718, 6.763, 9.001], [0.23, 3.464, 14.22], [7.537, 7.646, 12.75], [8.492, 4.536, 9.124], [4.396, 0.559, 9.654], [1.906, 10.106, 6.997], [2.13, 1.106, 6.421], [8.911, 0.845, 11.569], [5.07, 1.144, 6.636], [5.334, 5.141, 7.653], [3.596, 0.346, 13.713], [4.809, 8.141, 12.224], [5.636, 0.957, 10.643], [7.615, 5.814, 9.529], [7.746, 10.481, 6.023], [3.649, 1.097, 5.837], [9.071, 6.394, 5.79], [4.798, 4.942, 10.483], [5.962, 3.22, 12.053], [9.815, 1.931, 7.522], [0.899, 1.515, 5.422], [5.006, 1.061, 13.234], [9.45, 4.824, 7.852], [9.256, 0.728, 8.461], [8.181, 7.773, 7.949], [7.981, 8.925, 5.583], [3.966, 4.388, 13.216], [7.571, 1.321, 12.343], [8.751, 1.072, 5.306], [10.451, 0.084, 16.43], [6.622, 7.928, 10.299], [1.145, 3.101, 9.989], [0.094, 8.252, 18.456], [7.103, 9.187, 23.265], [5.332, 7.639, 18.424], [8.853, 6.603, 22.166], [5.35, 1.351, 22.164], [3.671, 4.897, 19.606], [5.351, 6.6, 22.167], [2.126, 3.334, 16.108], [7.134, 4.95, 19.566], [1.729, 8.008, 16.23], [8.769, 2.38, 18.125], [5.446, 3.805, 19.769], [1.85, 10.482, 23.635], [5.438, 6.361, 20.037], [0.106, 5.194, 21.687], [1.93, 3.709, 19.866], [0.102, 9.189, 23.266], [1.851, 6.601, 22.171], [0.098, 10.443, 21.682], [1.816, 1.039, 19.918], [7.033, 3.769, 17.798], [3.6, 10.438, 21.68], [0.102, 3.937, 23.268], [7.103, 2.464, 21.876], [1.849, 2.788, 23.691], [1.998, 9.009, 19.739], [8.664, 7.729, 18.198], [0.745, 10.115, 14.85], [8.858, 6.346, 19.823], [8.853, 8.038, 23.693], [0.286, 3.097, 18.042], [5.351, 10.479, 23.637], [7.101, 10.34, 19.542], [0.103, 7.72, 21.876], [1.828, 6.267, 20.044], [5.374, 1.106, 20.011], [8.85, 10.48, 23.641], [3.645, 10.225, 19.559], [8.853, 1.352, 22.166], [3.602, 9.187, 23.264], [0.067, 9.991, 19.614], [1.851, 8.041, 23.694], [8.736, 9.107, 19.832], [6.979, 6.272, 17.925], [7.104, 10.437, 21.68], [3.601, 7.713, 21.879], [9.494, 9.204, 16.328], [1.537, 0.224, 17.101], [8.916, 5.181, 13.156], [5.394, 2.438, 18.104], [0.101, 2.471, 21.873], [2.134, 2.247, 18.28], [8.882, 3.806, 19.608], [7.103, 7.714, 21.877], [8.849, 5.229, 23.638], [1.956, 7.462, 18.329], [8.762, 1.184, 20.041], [0.791, 5.66, 17.786], [5.352, 2.787, 23.69], [3.598, 5.186, 21.684], [0.248, 4.769, 19.579], [5.282, 9.044, 19.834], [7.099, 5.188, 21.682], [3.601, 2.464, 21.877], [5.35, 5.229, 23.64], [3.6, 3.936, 23.268], [8.853, 2.788, 23.694], [1.849, 1.353, 22.162], [9.915, 1.497, 15.752], [5.352, 8.039, 23.691], [7.102, 3.935, 23.266], [1.851, 5.23, 23.647], [3.701, 3.231, 14.863], [6.793, 5.526, 15.109], [3.643, 8.845, 17.754], [3.718, 6.316, 18.141], [2.616, 1.729, 13.936], [8.997, 3.99, 16.524], [3.801, 1.028, 18.018], [3.364, 8.847, 11.467], [0.553, 5.799, 14.708], [9.038, 6.681, 16.397], [7.073, 1.188, 17.989], [7.438, 5.889, 13.606], [3.646, 3.544, 18.119], [2.689, 9.569, 16.328], [0.405, 4.352, 16.255], [9.84, 0.512, 17.98], [0.499, 1.453, 14.031], [6.972, 8.838, 17.996], [7.703, 5.225, 16.54], [10.443, 7.777, 15.267], [5.118, 2.699, 16.019], [3.776, 10.127, 15.123]]}, "structure_after_r2SCAN": {"cell_angstrom": [10.5, 10.5, 29.0], "elements": "Si O Si Si Si O O O O Si O O Si O O O O O Si O O Si O O Si Si O Si O Si O O O O Si O O Si O Si O O O Si Si O Si Si Si O Si O O O Si O O O O O O O O Si O O O O O Si O O O Hf Hf Hf Hf Hf Hf O Hf O Hf O O O O O Hf Hf O O O O Hf O O O Hf O O O O O Hf O O O O Hf Hf Hf Hf O O O O O O O O Hf O Hf O O O Hf O O O O Hf O O O O Hf O Hf O O Hf O Sn O O O O O O Al O O O Al O Al Sn O Sn O Al Sn O O", "tags": "1111011000111011111000110010011000100100011110010011110001100100001101111212212111112121222112222111121212112122121122111121122111221122222212221111111111111111111111", "positions_angstrom": [[9.157, 8.355, 12.03], [9.088, 9.896, 11.725], [6.224, 7.637, 11.761], [2.163, 7.046, 9.535], [8.864, 7.868, 6.464], [10.293, 1.691, 12.144], [1.181, 5.739, 9.58], [5.533, 2.681, 6.802], [7.373, 4.471, 6.162], [2.384, 2.802, 9.017], [2.891, 10.166, 12.524], [9.454, 4.272, 10.364], [5.239, 4.677, 11.958], [10.433, 10.126, 8.693], [3.972, 9.688, 10.056], [8.849, 1.278, 9.92], [9.225, 7.641, 10.556], [3.3, 1.755, 9.831], [7.984, 7.395, 9.505], [9.747, 3.645, 5.513], [7.304, 3.575, 8.606], [9.928, 2.061, 5.893], [6.255, 5.995, 12.253], [10.206, 8.007, 13.164], [4.35, 5.27, 8.922], [6.373, 3.944, 7.312], [2.252, 7.73, 10.973], [0.784, 9.171, 7.681], [3.167, 4.187, 8.803], [10.617, 5.103, 13.321], [0.946, 4.952, 11.965], [6.188, 0.344, 5.783], [8.029, 0.079, 7.628], [1.421, 7.861, 8.366], [0.561, 4.548, 10.448], [2.064, 2.247, 7.554], [4.922, 0.519, 8.136], [6.137, 1.771, 11.966], [10.311, 8.581, 6.544], [8.949, 4.845, 6.295], [3.718, 6.763, 9.001], [0.38, 3.705, 14.118], [7.64, 7.846, 12.693], [8.485, 4.552, 9.124], [4.457, 0.625, 9.662], [1.906, 10.106, 6.997], [2.13, 1.106, 6.421], [9.001, 0.98, 11.51], [5.07, 1.144, 6.636], [5.334, 5.141, 7.653], [3.678, 0.561, 13.555], [4.876, 8.237, 12.248], [5.723, 1.173, 10.539], [7.621, 5.841, 9.54], [7.746, 10.481, 6.023], [3.649, 1.097, 5.837], [9.071, 6.394, 5.79], [4.887, 4.982, 10.435], [6.184, 3.392, 12.012], [9.815, 1.931, 7.522], [0.899, 1.515, 5.422], [5.078, 1.269, 13.084], [9.45, 4.824, 7.852], [9.256, 0.728, 8.461], [8.181, 7.773, 7.949], [7.981, 8.925, 5.583], [4.117, 4.568, 13.12], [7.655, 1.382, 12.305], [8.751, 1.072, 5.306], [10.617, 0.342, 16.275], [6.675, 8.035, 10.262], [1.13, 3.124, 9.954], [0.321, 8.547, 18.271], [7.33, 9.542, 23.038], [5.556, 7.973, 18.212], [9.08, 6.958, 21.939], [5.577, 1.706, 21.936], [3.905, 5.229, 19.388], [5.578, 6.955, 21.94], [2.309, 3.556, 15.955], [7.355, 5.276, 19.371], [1.927, 8.268, 16.029], [8.974, 2.676, 17.908], [5.668, 4.136, 19.582], [2.076, 10.836, 23.407], [5.659, 6.702, 19.814], [0.333, 5.549, 21.459], [2.16, 4.029, 19.646], [0.329, 9.544, 23.038], [2.078, 6.956, 21.943], [0.325, 10.798, 21.454], [2.031, 1.352, 19.706], [7.228, 4.092, 17.597], [3.826, 10.793, 21.452], [0.329, 4.292, 23.04], [7.329, 2.819, 21.648], [2.076, 3.142, 23.464], [2.233, 9.311, 19.552], [8.88, 8.056, 18.0], [0.913, 10.384, 14.696], [9.089, 6.676, 19.623], [9.08, 8.393, 23.466], [0.49, 3.38, 17.847], [5.578, 10.834, 23.409], [7.331, 10.664, 19.319], [0.329, 8.074, 21.648], [2.052, 6.581, 19.822], [5.593, 1.445, 19.773], [9.076, 10.835, 23.413], [3.856, 10.548, 19.345], [9.08, 1.706, 21.938], [3.829, 9.542, 23.037], [0.323, 10.294, 19.406], [2.078, 8.396, 23.467], [8.962, 9.44, 19.616], [7.213, 6.595, 17.738], [7.33, 10.792, 21.453], [3.828, 8.068, 21.651], [9.684, 9.454, 16.164], [1.696, 0.466, 16.956], [9.084, 5.43, 13.062], [5.616, 2.744, 17.931], [0.328, 2.826, 21.645], [2.361, 2.594, 18.09], [9.097, 4.145, 19.377], [7.329, 8.069, 21.649], [9.075, 5.584, 23.41], [2.178, 7.766, 18.138], [8.954, 1.548, 19.819], [1.017, 5.953, 17.584], [5.578, 3.142, 23.462], [3.824, 5.541, 21.457], [0.456, 5.082, 19.39], [5.504, 9.38, 19.613], [7.326, 5.543, 21.454], [3.827, 2.819, 21.649], [5.576, 5.584, 23.412], [3.827, 4.291, 23.04], [9.08, 3.143, 23.466], [2.076, 1.708, 21.935], [10.05, 1.746, 15.601], [5.579, 8.393, 23.463], [7.328, 4.29, 23.038], [2.078, 5.585, 23.419], [3.884, 3.405, 14.733], [6.918, 5.77, 14.997], [3.842, 9.16, 17.556], [3.95, 6.638, 17.925], [2.729, 1.96, 13.767], [9.204, 4.293, 16.336], [3.991, 1.354, 17.805], [3.42, 8.904, 11.468], [0.776, 6.046, 14.544], [9.228, 6.954, 16.201], [7.283, 1.499, 17.761], [7.594, 6.099, 13.511], [3.885, 3.886, 17.895], [2.848, 9.84, 16.158], [0.614, 4.626, 16.099], [10.003, 0.781, 17.802], [0.631, 1.711, 13.899], [7.19, 9.166, 17.78], [7.892, 5.5, 16.387], [10.635, 8.018, 15.116], [5.354, 2.919, 15.822], [3.939, 10.392, 14.971]]}, "run_times": ["melt and quench of 2 cells with the learned potential PET-MAD, 64 runs (166 atoms): 2,218 to 4,771 s each on 4 vCPUs (AMD EPYC, Intel Xeon).", "r²SCAN relaxation, 128 runs (166 atoms): 93 to 1,556 s each on 16 vCPUs (AMD EPYC, Intel Xeon).", "HSE06 single point, 4 runs (166 atoms): 420 to 564 s each on 16 vCPUs (AMD EPYC)."]}